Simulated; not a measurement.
{"formula": "CrSbO4", "space_group": "P2_1/c", "property": "effective masses", "method": {"name": "r²SCAN+U without spin–orbit coupling or phonons, as the bare bands' conductivity masses, averaged over each edge's carriers at 300 K", "program": "The DFT code and BoltzTraP2 26.3.1"}, "notes": ["A carrier's mass is the harmonic mean over directions.", "The distance to the next band is the least at one k-point, among the states within 0.1 eV of the edge.", "The moments are held in their order, which a real crystal may have lost at 300 K. Another order, even of nearly the same energy, can halve or double a heavy mass.", "Values are capped at 50 mₑ. A heavier mass is only rough, and the interpolation's noise can make it far too light.", "These masses can depend strongly on the U, and with the same U two codes differed by a quarter in one of our tests. Real carriers in such a crystal may hop as small polarons, which are left out.", "The remaining notes are on the crystal's structure and ground state.", "In our tests on oxides, the gap in r²SCAN with a U missed measured ones by 0.5 eV on average, and was about as often too wide as too narrow.", "r²SCAN+U can choose the wrong magnetic order, or give one to a crystal that really has none."], "caution": "Some of these results are doubtful; see the notes after them.", "structure": {"cell": {"a": 5.512, "b": 4.615, "c": 5.563, "beta": 112.89}, "sites": [["Cr", "2a", 0, 0, 0], ["Sb", "2d", 0.5, 0, 0.5], ["O", "4e", 0.158, 0.1936, 0.3487], ["O", "4e", 0.3467, 0.6976, 0.6551]], "relaxed_in": "r²SCAN+U (U = 1 eV on Cr)", "starting_structure": "a calculated one from the Alexandria database"}, "values": {"electron_mass_mₑ": 0.56, "electron_masses_by_direction_mₑ": {"at 8° from the normal to the bc plane": 0.5, "at 8° from c": 0.55, "along b": 0.66}, "electron_density_of_states_mass_mₑ": 0.54, "effective_density_of_conduction_states_at_300_K_per_cm3": 9.9e+18, "distance_to_the_next_conduction_band_of_its_spin_eV": 0.69, "hole_mass_mₑ": 8.0, "hole_masses_by_direction_mₑ": {"along c": 3.4, "along b": 15, "normal to the bc plane": "over 50"}, "hole_density_of_states_mass_mₑ": 16, "effective_density_of_valence_states_at_300_K_per_cm3": 1.6e+21, "distance_to_the_next_valence_band_of_its_spin_eV": 0.0}, "ground_state": {"method": "r²SCAN+U", "program": "dft", "energy_above_hull_meV_per_atom": 0, "magnetic_order": "antiferromagnetic"}, "notes_on_the_results": {"notes": ["Holes: 3.41 mₑ along c, 14.9 along b and 63 normal to the bc plane, with a harmonic mean of 7.97. Their density-of-states mass, with all bands and valleys, is 16.2 mₑ. At the edge's own wavevector, the next band of its spin lies 0.01 eV lower. Among the states within 0.1 eV of the edge, that vertical distance falls to zero.", "The magnetic cell is twice as large as the crystal's primitive cell. That folds the bands, so the next band can be the same one, brought from another wavevector."], "on_the_method": {"known_error": "We have no test on magnets or on bands as narrow as its holes', whose masses depend strongly on the functional and the U, and whose real carriers often hop as small polarons."}}, "run_times": {"this_property": ["r²SCAN+U single point with band energies, 6 runs (24 atoms, 144 k-points, spin-polarised): from 14 s (bands at 1 k-point) to 75 s (bands at 320 k-points) on 16 vCPUs (AMD EPYC), summing to 4.6 min.", "BoltzTraP2, band interpolation and Boltzmann transport (24 atoms, 10 bands, 480 irreducible k-points): 9 s on 4 vCPUs (AMD EPYC).", "Together these used 74 vCPU-minutes."]}}